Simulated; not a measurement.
{"formula": "LaFePdSb2", "space_group": "P2_1/m", "property": "Bader charges", "method": {"name": "r²SCAN, with Bader's analysis of the density", "program": "our DFT code", "known_error": "In our tests on over 100 crystals, our DFT code's and VASP's mean charges of an element differed by 0.01 e in the median, and by about 0.3 e at most, in perchlorates, where our DFT code's match a calculation with all the electrons."}, "notes": ["Sites are numbered by element in the order of the structure's list, and are given only where an element's atoms differ by 0.05 e or more.", "A Bader charge is not an oxidation state: in a salt it's usually smaller, and in an alloy it also counts how the atoms share the space.", "Our own script averages the atoms' charges, and gives any maximum of the density on a bond between two like atoms of a non-metal or metalloid to those atoms.", "Electrons between the atoms, as in an electride, count as an atom's unless the density has a maximum there.", "The values leave out spin–orbit coupling.", "The remaining notes are on the crystal's structure and ground state.", "r²SCAN puts the magnetic metals Cr, Fe and Co too low in energy beside many of their compounds, so one that has been made can seem unstable, most of all where that element is among its competing phases.", "r²SCAN can give a metal moments that are too large, or that the real one lacks, and can choose the wrong order."], "caution": "The crystal's structure or ground state is in some doubt; see the notes after the results.", "structure": {"cell": {"a": 4.718, "b": 4.781, "c": 9.89, "beta": 91.1}, "sites": [["La", "2e", 0.2379, 0.25, 0.2576], ["Fe", "2e", 0.1911, 0.25, 0.893], ["Pd", "2e", 0.7073, 0.25, 0.4964], ["Sb", "2e", 0.2223, 0.25, 0.6364], ["Sb", "2e", 0.7108, 0.25, 0.0074]], "relaxed_in": "r²SCAN", "starting_structure": "a calculated one from the Open Quantum Materials Database"}, "values": {"mean_charges_e": {"La": 1.58, "Fe": 0.03, "Pd": -0.61, "Sb": -0.5}, "charges_of_unlike_sites_e": {"Sb1": -0.39, "Sb2": -0.61}, "mean_basin_volumes_Å3": {"La": 22.9, "Fe": 15.0, "Pd": 20.8, "Sb": 26.5}}, "ground_state": {"method": "r²SCAN", "program": "our DFT code", "energy_above_hull_meV_per_atom": 131, "magnetic_order": "antiferromagnetic"}, "notes_on_the_results": {"notes": ["The remaining notes are on the crystal's structure and ground state.", "The crystal's relaxation began in space group P4/nmm with 10 atoms in the primitive cell, and didn't keep that symmetry.", "The pattern of the opposed spins is in doubt, since the order that was lowest in rougher runs seems to lack a change of structure by which the ground state gained."]}, "run_times": {"this_property": ["Our DFT code, r²SCAN single point with Bader charges (20 atoms, 256 k-points, spin-polarised): 4.8 min on 16 vCPUs (Intel Xeon)."]}}